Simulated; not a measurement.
{"formula": "CaSc3Rh4", "space_group": "R-3m", "property": "relaxed structure and formation energy", "method": {"name": "r²SCAN", "program": "dft", "known_error": "On alloys and other crystals with few anions or none in our tests, it missed measured formation enthalpies by 0.05 eV per atom and volumes by 1.5% on average. Its competing phases and elements may have used any of our builds. Put on one zero, their energies agreed within 0.13 meV per atom in nine of ten, but about one magnetic run in fifty ended in another state."}, "notes": ["A learned potential took the relaxation's first steps, and DFT finished it. No distortion of lower symmetry was looked for, except any that an order of spins or orbitals brings, so the crystal may be unstable against one.", "The hull is built from a list of measured and predicted phases of these elements, in the same method. Most of those were relaxed by a learned potential and then loosely by DFT, which in a few left the potential's cell as it was.", "In our tests the cohesive energies of 22 transition metals missed by 0.4 eV per atom on average, and a compound carries its elements' errors in proportion.", "The states at the Fermi level are averaged over about 0.1 eV.", "A label such as Sc1 counts that element's sites, in the structure's order.", "The formation energy is relative to fcc Ca, hcp Sc (ferromagnetic in r²SCAN, unlike the real metal; the moments lower that metal by about 40 meV per Sc atom) and fcc Rh.", "Our list of phases has no other structure of this formula, so none was compared."], "structure": {"cell": {"a": 4.587, "c": 22.587}, "sites": [["Ca", "3a", 0, 0, 0], ["Sc", "3b", 0, 0, 0.5], ["Sc", "6c", 0, 0, 0.249], ["Rh", "6c", 0, 0, 0.1288], ["Rh", "6c", 0, 0, 0.3798]], "relaxed_in": "r²SCAN", "before_relaxation": {"source": "a calculated one from the Alexandria database", "space_group": "R-3m", "cell": {"a": 4.606, "c": 22.836}, "sites": [["Ca", "3a", 0, 0, 0], ["Sc", "3b", 0, 0, 0.5], ["Sc", "6c", 0, 0, 0.249], ["Rh", "6c", 0, 0, 0.1288], ["Rh", "6c", 0, 0, 0.3802]]}}, "values": {"formation_energy_eV_per_atom": -0.873, "energy_above_hull_meV_per_atom": 34, "cohesive_energy_eV_per_atom": 5.36, "band_gap_eV": 0.0, "states_at_fermi_level_per_eV_per_atom": 0.32, "unenhanced_sommerfeld_coefficient_mJ_per_K2_per_mol_of_atoms": 0.75, "density_g_per_cm3": 7.1, "volume_Å3_per_atom": 17.15, "magnetic_order": "none", "dimensions_of_bonding": 3, "is_polar": false, "nearest_neighbours_Å": {"Sc–Rh": 2.71, "Ca–Rh": 2.85}, "neighbours": {"Ca": "8 Rh (6 at 2.85 and 2 at 2.91 Å) and 6 Sc at 3.26 Å", "Sc1": "8 Rh (2 at 2.71 and 6 at 2.78 Å) and 6 Sc at 3.24 Å", "Sc2": "8 Rh at 2.72 to 2.95 Å, 3 Sc at 3.24 Å and 3 Ca at 3.26 Å", "Rh1": "7 Sc (1 at 2.72, 3 at 2.78 and 3 at 2.83 Å), 1 Ca at 2.91 Å and 6 Rh (3 at 3.15 and 3 at 3.24 Å)", "Rh2": "5 Sc (1 at 2.71, 3 at 2.78 and 1 at 2.95 Å), 3 Ca at 2.85 Å and 3 Rh at 3.24 Å"}, "lowest_mixture_of_other_formulas": [{"formula": "CaSc4Rh5", "space_group": "P4/mmm", "share_of_atoms": 0.938, "formation_energy_eV_per_atom": -0.941, "structure_is_from": "OQMD"}, {"formula": "CaRh2", "space_group": "P6_3/mmc", "share_of_atoms": 0.035, "formation_energy_eV_per_atom": -0.448, "structure_is_by_analogy": true}, {"formula": "Ca5Rh2", "space_group": "C2/c", "share_of_atoms": 0.027, "formation_energy_eV_per_atom": -0.333, "structure_is_from": "Alexandria"}], "energy_above_that_mixture_meV_per_atom": 34}, "notes_on_the_results": {"notes": ["No lower state came from starting with parallel spins."]}, "run_times": {"relaxation_and_ground_state": ["The learned potential PET-MAD, first guess at the structure, which DFT may not use (8 atoms): 11 s on 4 vCPUs (AMD EPYC).", "r²SCAN single point, 5 runs (8 atoms): from 9 s (64 k-points, spin-polarised) to 18 s (864 k-points) on 4 vCPUs (AMD EPYC), summing to 64 s.", "r²SCAN relaxation (8 atoms, 256 k-points, 4 steps): 11 s on 4 vCPUs (AMD EPYC).", "r²SCAN single point with band energies (8 atoms, 392 k-points, bands at 154 k-points): 23 s on 4 vCPUs (AMD EPYC).", "Together these used 7.3 vCPU-minutes."]}}